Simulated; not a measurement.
{"formula": "Ba2Au3ZnGa4", "space_group": "P-4m2", "property": "plasma frequency and Fermi velocity", "method": {"name": "r²SCAN", "program": "The DFT code and BoltzTraP2 26.3.1", "known_error": "In our tests on 28 metals, its plasma frequencies missed the measured ones by 13% in the median and were mostly too high, most of all in the magnets Fe and FeSn, at 1.7 and 2.6 times the measured."}, "notes": ["BoltzTraP2 interpolated the bands from 1470 irreducible k-points. The sums over the Fermi surface are at 300 K, without spin–orbit coupling. The plasma frequency is Drude's, unscreened. All electrons are taken to have one mean free path λ, which isn't calculated. Correlations that make electrons heavier are left out."], "values": {"plasma_frequency_eV": 4.54, "rms_fermi_velocity_1e5_m_per_s": 5.77, "resistivity_times_mean_free_path_1e-16_ohm_m2": 15.4, "lowest_plasma_frequency_eV": 3.58, "highest_plasma_frequency_eV": 4.95, "resistivity_times_mean_free_path_along_best_axis_1e-16_ohm_m2": 12.3, "resistivity_times_mean_free_path_along_worst_axis_1e-16_ohm_m2": 31.3}, "structure": {"cell": {"a": 4.616, "c": 10.614}, "sites": [["Ba", "2g", 0, 0.5, 0.2494], ["Au", "1a", 0, 0, 0], ["Au", "2g", 0, 0.5, 0.6243], ["Zn", "1b", 0.5, 0.5, 0], ["Ga", "1c", 0.5, 0.5, 0.5], ["Ga", "1d", 0, 0, 0.5], ["Ga", "2g", 0, 0.5, 0.8767]], "relaxed_in": "r²SCAN", "starting_structure": "a calculated one from the Alexandria database"}, "ground_state": {"method": "r²SCAN", "program": "dft", "energy_above_hull_meV_per_atom": 32, "magnetic_order": "none"}, "notes_on_the_results": {"notes": ["The plasma frequency is 4.95 eV in the ab plane and 3.58 along c, with a root mean square of 4.54. On their own k-mesh, these sums have 0.54 states per eV and atom at the Fermi level.", "The resistivity times λ is 12.3 × 10⁻¹⁶ Ω m² in the ab plane and 31.3 along c, with a harmonic mean of 15.4."]}, "run_times": {"this_property": ["r²SCAN single point with band energies (10 atoms, 196 k-points, bands at 40 k-points): 26 s on 4 vCPUs (AMD EPYC).", "r²SCAN single point with band energies, 8 runs (10 atoms, 196 k-points): from 18 s (bands at 228 k-points) to 80 s (bands at 1,470 k-points) on 16 vCPUs (AMD EPYC), summing to 5.1 min.", "BoltzTraP2, band interpolation and Boltzmann transport, 5 runs (10 atoms, 7 bands): from 5 s (40 irreducible k-points) to 18 s (1,470 irreducible k-points) on 4 vCPUs (AMD EPYC), summing to 46 s.", "Together these used 87 vCPU-minutes."]}}